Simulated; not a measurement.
{"formula": "ZrS2", "space_group": "P-3m1", "property": "the optical frequencies, with the atoms that move in each", "method": {"name": "lattice dynamics at Γ, starting from the crystal as relaxed in HSEsol", "program": "our DFT code", "run_in": "HSEsol", "as_run": ["Our DFT code calculated the vibrations at Γ by perturbation theory in HSEsol, for the relaxed crystal."], "in_general": "The harmonic frequencies at the zone centre of the primitive cell are calculated in the ground state's own method and magnetic order, for a metal or an insulator. They leave out the longitudinal shift, anharmonicity and the rest of the zone, so they can't show that a crystal is stable. Against 15 or more crystals' measurements, r²SCAN's and HSE06's highest frequency was typically 2 or 3% off, more if soft. Our DFT code gives the force constants, or VASP the forces on displaced atoms, from which our own scripts take them. The scripts impose the crystal's symmetry and the acoustic sum rule, and find the modes."}, "notes": ["Our DFT code calculated the vibrations at Γ by perturbation theory in HSEsol, for the relaxed crystal."], "values": {"lowest_optical_vibration_at_Γ_in_cm⁻¹": 167, "highest_vibration_at_Γ_without_the_longitudinal_shift_in_cm⁻¹": 342}, "structure": {"cell": {"a": 3.643, "c": 5.997}, "sites": [["Zr", "1a", 0, 0, 0], ["S", "2d", "1/3", "2/3", 0.2392]], "relaxed_in": "HSEsol", "starting_structure": "a calculated one from the Materials Project"}, "notes_on_the_results": {"notes": ["Optical vibrations at Γ in cm⁻¹, each with the element that has the largest share of its kinetic energy: 167 (×2, 59% S), 258 (×2, 100% S), 323 (100% S), 342 (59% S). In a polar crystal these are the transverse frequencies.", "Each element's frequency in cm⁻¹, if one of its atoms moved in every primitive cell, all in step, with the other atoms held, as a root mean square over sites and directions: Zr 154 and S 238. That leaves out the forces between an atom and its own copies, the nearest 3.6 Å away, so an atom that moved alone could be far faster. The root mean square of all the frequencies at Γ, with the three acoustic ones as zero, is 214 cm⁻¹."]}, "run_times": {"this_calculation": ["Our DFT code, HSEsol DFPT Γ-point phonons with their ground state (3 atoms, 243 k-points): 1.7 min on 16 vCPUs (Intel Xeon)."]}}